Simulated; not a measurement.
{"formula": "Ge3N4", "space_group": "Fd-3m", "property": "the elastic constants, and the bulk, shear and Young's moduli, in a hybrid", "method": {"name": "small strains in a hybrid, starting from the crystal as relaxed in r²SCAN0", "program": "dft", "run_in": "r²SCAN0", "as_run": ["The DFT code strained the relaxed crystal in r²SCAN0. Its stresses are corrected for a coarse k-mesh by runs of r²SCAN."], "in_general": "The crystal is strained slightly along each independent direction, in the hybrid that relaxed it and its own magnetic order. Each cell's atoms are relaxed on a coarse k-mesh, and r²SCAN's change of stress on a fine one corrects for that, except in a magnetic or correlated insulator, or where a strain nearly closes r²SCAN's gap. The moduli are Hill's means at 0 K. The DFT code relaxes the crystal and each strained cell's atoms, and gives the stresses. Our own scripts combine them and fit the constants."}, "notes": ["The DFT code strained the relaxed crystal in r²SCAN0. Its stresses are corrected for a coarse k-mesh by runs of r²SCAN."], "structure": {"origin_choice": 2, "cell": {"a": 8.143}, "sites": [["Ge", "8a", 0.125, 0.125, 0.125], ["Ge", "16d", 0.5, 0.5, 0.5], ["N", "32e", 0.258, 0.258, 0.258]], "relaxed_in": "r²SCAN0", "starting_structure": "a calculated one from the Materials Project"}, "values": {"bulk_modulus_in_GPa": 280, "shear_modulus_in_GPa": 200, "Young's_modulus_in_GPa": 484}, "notes_on_the_results": {"notes": ["Elastic constants in GPa (atoms relaxed under strains of about 1%): C₁₁ = 453, C₁₂ = 193, C₄₄ = 266.", "A polycrystal, by Hill's mean: bulk modulus 280 GPa, shear modulus 200 GPa, Young's modulus 484 GPa, Poisson's ratio 0.21.", "Held at the hybrid's lattice and not its own, and with its atoms relaxed, r²SCAN gives a bulk modulus of 279 GPa and a shear modulus of 191 GPa."]}, "run_times": {"this_calculation": ["r²SCAN relaxation in a fixed cell for the elastic constants, 2 runs (14 atoms, 5×5×5 k-mesh): 7 s (3 steps) and 11 s (4 steps) on 4 vCPUs (AMD EPYC).", "r²SCAN relaxation in a fixed cell for the elastic constants (14 atoms, 5×5×5 k-mesh, 4 steps): 7 s on 16 vCPUs (Intel Xeon).", "r²SCAN0 relaxation in a fixed cell for the elastic constants, 2 runs (14 atoms, 4×4×4 k-mesh, 3 steps): 17 to 24 s each on 16 vCPUs (AMD EPYC).", "r²SCAN single point for the elastic constants, 4 runs (14 atoms): from 5 s (4×4×4 k-mesh) to 7 s (5×5×5 k-mesh) on 4 vCPUs (AMD EPYC), summing to 24 s.", "Together these used 16 vCPU-minutes."]}}